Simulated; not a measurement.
{"formula": "La2Sb2O7", "space_group": "P1", "property": "Mössbauer parameters", "of": {"nucleus": "121Sb"}, "method": {"name": "r²SCAN", "program": "dft", "known_error": "In our tests its isomer shifts missed 16 measured ones by 0.5 mm/s on average, and its quadrupole couplings missed 83 measured ones of various elements, three of them Sb's, by 10% in the median."}, "notes": ["The parameters are for atoms at rest. Velocities are for the γ ray of 37.13 keV. The coupling is eQVzz, for the ground level's tabulated quadrupole moment Q of −543 mb (Stone, IAEA, INDC(NDS)-0833, 2021). A site's number counts its element's sites in the structure's order.", "The isomer shift is against InSb, from the density at the nucleus by a straight line that is fitted to the measured shifts of 16 sites. In our tests that line put InSb itself at +0.47 mm/s, and not at zero. How well it ranks similar crystals hasn't been tested.", "Spin–orbit coupling is left out, which can move the gradients at and beside Sb. In our tests it moved some heavy elements' by next to nothing, and Bi's in Bi₂Se₃ by over half.", "The remaining notes are on the crystal's structure and ground state.", "The gap in r²SCAN is typically 20 to 30% too narrow, by our tests."], "structure": {"cell": {"a": 3.983, "b": 6.717, "c": 6.723, "alpha": 67.55, "beta": 89.4, "gamma": 89.16}, "sites": [["La", "1a", 0, 0, 0], ["La", "1a", 0.4742, 1.0133, 0.4867], ["Sb", "1a", 0.6052, 0.5113, 0.0376], ["Sb", "1a", 0.9685, 0.5197, 0.5273], ["O", "1a", 0.4677, 0.536, 0.5284], ["O", "1a", 0.4955, 0.077, 0.125], ["O", "1a", 0.5267, 0.8167, 0.8637], ["O", "1a", 0.9572, 0.4474, 0.8488], ["O", "1a", 0.9695, 0.5961, 0.2044], ["O", "1a", 0.9776, 0.8335, 0.4511], ["O", "1a", 0.978, 0.2077, 0.5879]], "relaxed_in": "r²SCAN", "starting_structure": "a calculated one from the Alexandria database"}, "values": {"sites": {"Sb1": {"isomer_shift_mm_per_s": -4.65, "quadrupole_coupling_mm_per_s": 15.15, "Vzz_1e21_V_per_m2": -34.6, "asymmetry": 0.23, "Vzz_axis": "at 39° to its shortest bond (to O)"}, "Sb2": {"isomer_shift_mm_per_s": 8.27, "quadrupole_coupling_mm_per_s": 4.48, "Vzz_1e21_V_per_m2": -10.2, "asymmetry": 0.06, "Vzz_axis": "towards a neighbouring O"}}, "mean_isomer_shift_mm_per_s": 1.81}, "ground_state": {"method": "r²SCAN", "program": "dft", "energy_above_hull_meV_per_atom": 76, "magnetic_order": "none"}, "notes_on_the_results": {"notes": ["By Löwdin's projections, Sb1's valence shell holds 1.68 s and 1.85 p electrons, of which the p orbital along the axis of Vzz holds 0.79 electrons, and the two across it 0.53 each on average; Sb2's valence shell holds 0.98 s and 1.77 p electrons, of which the p orbital along the axis of Vzz holds 0.60 electrons, and the two across it 0.59 each on average. These counts move charge from anions to cations, so they compare only between sites with like neighbours, and to about 0.03 electron. In our tests such counts followed large changes of a gradient, but not always those of about 10%. In a few test crystals an s electron was worth about −19 mm/s of shift, and a p electron +1."]}, "run_times": {"this_property": ["r²SCAN single point with electric field gradients (11 atoms, 240 k-points): 13 s on 16 vCPUs (AMD EPYC).", "r²SCAN single point (11 atoms, 240 k-points): 15 s on 16 vCPUs (AMD EPYC).", "Together these used 7.5 vCPU-minutes."]}}